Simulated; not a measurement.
{"fragment": "N2", "formula": "N2", "face": "Pt(111)", "about": "Part of a network of reactions for the thermal atomic layer deposition of Pt on itself. The slab was cut from the crystal at rev-vdW-DF2's lattice (a = 3.954 Å), and is 6.8 Å thick, with its lowest 50% of atoms held. In rev-vdW-DF2's tests of this slab with Cl, CO and an adatom, a finer k-mesh than the energies' moved an energy of adsorption by up to 0.02 eV (1.5%), a wider cell (where the site was the same) by 0.03 eV (1.7%), and more held layers by 0.04 eV (2.7%), where the percentages are of those energies' mean size.", "method": "Plane-wave PAW DFT. rev-vdW-DF2 made the structures and vibrations, from starts that learned potentials proposed, and r²SCAN+rVV10, optB88-vdW and RPBE are single points on those structures. optB88-vdW is close kin to rev-vdW-DF2, so their agreement shows little, and RPBE has no dispersion, so it binds large fragments too weakly. A star marks what is adsorbed. Each fragment is alone in its cell on a clean face, where a film that grows is crowded and rough. Energies are electronic, with no zero-point energy unless they say so. The slab is Pt76, with its lowest 38 atoms held, in a cell of 1.29 nm² by 22.5 Å, with a dipole correction. Its k-mesh is 2×2 shifted for structures and 3×3 shifted for energies, which are extrapolated from a Gaussian smearing of 0.2 eV. Each energy had a search for lower electronic states. rev-vdW-DF2's also tested for a magnet, and the other methods have spin only where it found one. Free molecules and solids were relaxed in rev-vdW-DF2 too, in cells and meshes of their own, and each method has one cutoff for them and the slab. Atoms count as bonded within 1.22 times the sum of their covalent radii plus 0.1 Å, and hollows of different stacking aren't told apart. Wavenumbers are with the slab held still, so by the reduced mass the stretch of a bond to one of its atoms is too low, by up to about half where that atom is much the lighter.", "search": "The learned potential PET-MAD relaxed 40 starts, which were made by docking it at random sites. It then tried 16 changes to the lowest. Another learned potential relaxed 48 more starts. DFT relaxed 4 of the proposed structures.", "known_errors": ["Against 9 binding energies of H, O and small molecules on Ru, Rh and Ir, derived from measurements, the mean absolute error was 0.33 eV (29% of the mean size) in rev-vdW-DF2, 0.49 (43%) in r²SCAN+rVV10, 0.33 (29%) in optB88-vdW and 0.29 (25%) in RPBE. In rev-vdW-DF2, all of them were too strong. RPBE's error is mostly that of NH₃ and two alkanes, which it binds too weakly or not at all. In rev-vdW-DF2, 7 differences between them of over 0.2 eV (0.61 on average) were 25% off, and 100% had the right sign. So rev-vdW-DF2 missed our pass mark (0.2 eV and 25%, with differences under 50% off and 85% right in sign). Trends between faces are barely tested. No measured case had a halogen, a precursor or a large ligand, or was on Mo or a compound.", "A random 75 early fragments were searched again, about three times as hard and from another seed. In rev-vdW-DF2 that found a state over 0.1 eV lower (3% of a mean formation energy) in 6 of them, by at most 0.8 eV. The larger ones among them had had about 50 to 65 starts on PET-MAD, where later ones have 112."], "adsorption_energy_eV": {"reaction": "N2(g) → N2*", "rev-vdW-DF2": -0.31, "r²SCAN+rVV10": -0.45, "optB88-vdW": -0.28, "RPBE": 0.15, "range": "0.60 eV, 202% of their mean size (0.17 eV without RPBE)", "signs": "differ, but only by RPBE's"}, "formation_energy_eV": {"reaction": "2 NH3(g) → N2* + 3 H2(g)", "rev-vdW-DF2": 1.38, "r²SCAN+rVV10": 1.54, "optB88-vdW": 1.27, "RPBE": 1.76, "range": "0.49 eV, 33% of their mean size (0.27 eV without RPBE)", "signs": "agree"}, "desorption": {"about": "Whole, by detailed balance with an ideal gas, assuming that every collision sticks with no barrier, on 15 sites a nm². It may react sooner. The adsorbate's atoms vibrate harmonically on a rigid slab, with imaginary modes and those under 50 cm⁻¹ raised to that, which understates the entropy of what is loosely bound.", "°C": [200, 300, 400], "rev-vdW-DF2_zero_point_change_on_adsorbing_eV": 0.05, "free_energy_of_adsorption_at_10_Pa_eV": {"rev-vdW-DF2": [0.77, 0.99, 1.2], "r²SCAN+rVV10": [0.63, 0.85, 1.06], "optB88-vdW": [0.81, 1.02, 1.24]}, "log10_rate_constant_per_s": {"rev-vdW-DF2": [12.4, 12.8, 13.1], "r²SCAN+rVV10": [10.9, 11.6, 12.1], "optB88-vdW": [12.8, 13.1, 13.4], "range": [1.9, 1.5, 1.3]}, "unbound_at_this_structure_or_too_weakly_bound_for_a_rate_in": ["RPBE"]}, "in_rev-vdW-DF2": {"bonded": "N to 1 Pt", "bonds_to_the_slab_Å": {"N2–Pt(s)": [1.96]}, "own_bonds_Å": {"N1–N2": 1.11}, "bader_charge_e": -0.08, "bader_charges_e": {"N1": 0.11, "N2": -0.19}, "work_function_eV": {"clean": 5.95, "with_it": 5.79}, "d_band_centre_of_the_bonded_atoms_when_clean_eV": -2.18, "largest_move_of_a_slab_atom_Å": 0.14, "wavenumbers_cm-1": "62 62 290 292 306 2205", "poses_and_their_eV_above_it_on_the_structures_mesh": [["N to 1 Pt", 0.0], ["no bond to the slab", 0.2], ["N to 1 Pt (×2)", 0.38]], "structure_Å": "N1 0.00 0.00 3.21; N2 0.00 0.00 2.10; Pt(s) 0.00 0.01 0.14"}, "run_times": ["a search for a fragment's poses with the learned potential PET-MAD (78 atoms): 252 s on 16 vCPUs (Intel Xeon).", "relaxations with a learned potential, and not DFT (78 atoms): 7 s on one shared H100.", "rev-vdW-DF2 relaxation of a slab, 5 runs (76 to 78 atoms): 81 to 220 s each on 16 vCPUs (AMD EPYC, Intel Xeon).", "rev-vdW-DF2 single point on a slab, with a search for lower electronic states, 3 runs (76 to 78 atoms): 46 to 482 s each on 16 vCPUs (AMD EPYC, Intel Xeon).", "r²SCAN+rVV10 single point on a slab, with a search for lower electronic states, 2 runs (76 to 78 atoms): 208 to 452 s each on 16 vCPUs (AMD EPYC, Intel Xeon).", "optB88-vdW single point on a slab, with a search for lower electronic states, 2 runs (76 to 78 atoms): 71 to 165 s each on 16 vCPUs (AMD EPYC, Intel Xeon).", "RPBE single point on a slab, with a search for lower electronic states, 2 runs (76 to 78 atoms): 52 to 78 s each on 16 vCPUs (AMD EPYC).", "rev-vdW-DF2 force constants of an adsorbate by finite differences in the DFT code (78 atoms): 476 s on 16 vCPUs (Intel Xeon)."]}